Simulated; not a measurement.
{"formula": "In3GaTe4", "space_group": "I-42m", "property": "relaxed structure and formation energy", "method": {"name": "r²SCAN+rVV10", "program": "dft", "known_error": "On compounds with a large volume per atom in our tests, it missed measured formation enthalpies by 0.06 eV per atom and volumes by 1.7% on average. Its competing phases and elements may have used any of our builds. Put on one zero, their energies agreed within 0.13 meV per atom in nine of ten, but about one magnetic run in fifty ended in another state."}, "notes": ["The values with spin–orbit coupling rest on a further run, with no atom moved. All the others leave it out.", "The hull is built from a list of measured and predicted phases of these elements, in the same method. Most of those were relaxed by a learned potential and then loosely by DFT, which in a few left the potential's cell as it was.", "A label such as In1 counts that element's sites, in the structure's order.", "The formation energy is relative to fcc In, α-Ga and trigonal Te.", "Our list of phases has no other structure of this formula, so none was compared.", "The relaxed crystal is itself among the listed phases, one from the Materials Project."], "caution": "Some of these results are doubtful; see the notes after them.", "values": {"formation_energy_eV_per_atom": -0.357, "energy_above_hull_meV_per_atom": 76, "cohesive_energy_eV_per_atom": 2.98, "band_gap_eV": 0.0, "states_at_fermi_level_per_eV_per_atom": 0.03, "unenhanced_sommerfeld_coefficient_mJ_per_K2_per_mol_of_atoms": 0.07, "density_g_per_cm3": 6.19, "volume_Å3_per_atom": 30.99, "magnetic_order": "none", "formation_energy_with_spin_orbit_eV_per_atom": -0.349, "band_gap_with_spin_orbit_eV": 0.0, "states_at_fermi_level_with_spin_orbit_per_eV_per_atom": 0.03, "dimensions_of_bonding": 3, "is_polar": false, "nearest_neighbours_Å": {"Ga–Te": 2.66, "In–Te": 2.81, "In–In": 3.48}, "neighbours": {"In1": "4 Te at 2.81 Å [InTe₄ tetrahedron, angles 97 to 116°]", "In2": "2 In at 3.48 Å and 8 Te (4 at 3.51 and 4 at 3.62 Å)", "Ga": "4 Te at 2.66 Å [GaTe₄ tetrahedron, angles 105 to 112°]", "Te": "1 Ga at 2.66 Å and 5 In (1 at 2.81, 2 at 3.51 and 2 at 3.62 Å)"}, "shortest_distances_of_other_pairs_Å": {"In–Ga": 3.48}, "lowest_mixture_of_other_formulas": [{"formula": "InTe", "space_group": "R3m", "share_of_atoms": 0.75, "formation_energy_eV_per_atom": -0.439, "structure_is_by_analogy": true}, {"formula": "GaTe", "space_group": "C2/m", "share_of_atoms": 0.25, "formation_energy_eV_per_atom": -0.416, "structure_is_from": "the Materials Project"}], "energy_above_that_mixture_meV_per_atom": 76}, "structure": {"cell": {"a": 8.437, "c": 6.965}, "sites": [["In", "2a", 0, 0, 0], ["In", "4c", 0, 0.5, 0], ["Ga", "2b", 0, 0, 0.5], ["Te", "8i", 0.1767, 0.1767, 0.2673]], "relaxed_in": "r²SCAN+rVV10", "before_relaxation": {"source": "a calculated one from the Materials Project", "space_group": "I-42m", "cell": {"a": 8.614, "c": 7.02}, "sites": [["In", "2a", 0, 0, 0], ["In", "4c", 0, 0.5, 0], ["Ga", "2b", 0, 0, 0.5], ["Te", "8i", 0.1758, 0.1758, 0.2671]]}}, "notes_on_the_results": {"notes": ["A learned potential took the relaxation's first steps, and DFT finished it. Its relaxation looked for no distortion of lower symmetry, except any that an order of spins or orbitals brings. A separate calculation of its harmonic phonons, in the same method, gave an imaginary mode. That may mean that the crystal would distort at 0 K, but in a metal or a magnet it can also be only an error of that calculation. These values are for the structure as given.", "The states at the Fermi level are averaged over about 0.1 eV. Its bands overlap so little that this average may be what gives it most of them, so they and the Sommerfeld coefficient are only rough.", "Through its 4 Te, In1 shares edges with 4 In and 2 Ga, and corners with 8 In (In–Te–In 120°). Through its 8 Te, In2 shares faces with 2 In, edges with 6 In and 2 Ga, and corners with 12 In and 4 Ga. Through its 4 Te, Ga shares edges with 6 In, and corners with 8 In.", "No moments survive from a start with parallel spins.", "It has no gap, as the valence and conduction bands overlap, by at least 0.06 eV.", "With spin–orbit coupling it has no gap, as the valence and conduction bands overlap by at least 0.04 eV. Without it there is none, as they overlap by at least 0.06 eV. The two overlaps come from different k-points, so a change in them needn't all be the coupling's.", "Its bands, in r²SCAN+rVV10, touch or overlap only slightly, and that functional can close a real gap."]}, "run_times": {"relaxation_and_ground_state": ["The learned potential PET-MAD, first guess at the structure, which DFT may not use (8 atoms): 13 s on 4 vCPUs (AMD EPYC).", "r²SCAN+rVV10 single point, 3 runs (8 atoms): from 12 s (5×5×5 k-mesh, light settings) to 21 s (5×5×5 k-mesh, spin-polarised, light settings) on 4 vCPUs (AMD EPYC), summing to 49 s.", "r²SCAN+rVV10 relaxation (8 atoms, 72 k-points, 6 steps): 22 s on 4 vCPUs (AMD EPYC).", "r²SCAN+rVV10 relaxation, 2 runs (8 atoms): 10 s (7×7×7 k-mesh, 4 steps) and 12 s (192 k-points, 5 steps) on 16 vCPUs (AMD EPYC).", "r²SCAN+rVV10 single point with band energies, 2 runs (8 atoms, 192 k-points): 14 s (bands at 95 k-points) and 34 s (bands at 310 k-points) on 16 vCPUs (AMD EPYC).", "r²SCAN+rVV10 single point with band energies, 2 runs (8 atoms, 192 k-points): 20 s (bands at 23 k-points) and 27 s (bands at 34 k-points) on 4 vCPUs (AMD EPYC).", "r²SCAN+rVV10 single point with density of states (8 atoms, 5×5×5 k-mesh, 10×10×10 k-mesh for the density of states): 16 s on 16 vCPUs (AMD EPYC).", "r²SCAN+rVV10+SOC single point with density of states (8 atoms, 5×5×5 k-mesh, 10×10×10 k-mesh for the density of states): 89 s on 16 vCPUs (AMD EPYC).", "r²SCAN+rVV10+SOC single point with band energies (8 atoms, 5×5×5 k-mesh, bands at 11 k-points): 19 s on 16 vCPUs (AMD EPYC).", "Together these used 60 vCPU-minutes."]}}